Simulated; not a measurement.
{"material": "amorphous Sn₅₀Ge₃₀Zn₂₀ oxide", "nominal_atomic_percent": {"Ge": 10.71, "O": 64.29, "Sn": 17.86, "Zn": 7.14}, "how_its_cells_were_made": "The learned potential PET-MAD-S 1.6 cooled 6 melts of about 101 atoms (starting temperature 3400 to 4000 K) at 75 to 89 K/ps, with its pressure corrected to DFT's, to 45% of their starting temperature, and then to 300 K in a few ps. VASP, in r²SCAN+rVV10 without spin, then relaxed each glass's atoms and volume at 0 K. Springs kept the hot anions from pairing. So fast a quench leaves more disorder than a real glass has, and the composition may really crystallise or unmix.", "cell": "Number 1 of 6. One cell's values scatter about the glass's.", "atoms_in_the_cell": {"Ge": 11, "O": 65, "Sn": 18, "Zn": 7}, "structure": {"method": "A learned potential's quench, last relaxed in r²SCAN+rVV10 by our DFT code.", "cubic_cell_side_angstrom": 10.793, "positions_angstrom": {"Ge": [[2.58, 2.24, 8.8], [4.61, 3.81, 3.06], [6.03, 5.78, 7.44], [1.57, 2.84, 3.69], [0.71, 5.47, 5.34], [8.89, 9.62, 4.43], [3.49, 7.33, 5.77], [8.96, 6.87, 0.03], [5.66, 6.34, 0.82], [4.57, 3.27, 6.02], [7.81, 8.35, 6.9]], "O": [[5.03, 7.17, 4.91], [7.92, 8.3, 5.12], [7.77, 3.34, 0.09], [3.29, 2.93, 4.14], [0.74, 6.22, 3.66], [5.18, 4.37, 4.71], [0.88, 1.27, 4.17], [1.09, 9.89, 10.79], [10.56, 7.86, 10.54], [5.11, 1.56, 5.71], [5.92, 9.89, 2.47], [1.66, 5.93, 0.76], [7.27, 0.78, 1.2], [0.94, 8.69, 2.47], [10.02, 6.38, 5.61], [9.68, 1.38, 9.8], [3.49, 8.36, 1.67], [6.72, 5.48, 9.0], [7.29, 10.39, 9.58], [6.31, 7.72, 7.59], [2.37, 6.0, 5.86], [8.05, 0.34, 4.21], [5.94, 7.2, 2.34], [5.66, 8.01, 10.51], [4.93, 10.69, 0.02], [2.31, 3.89, 9.57], [5.42, 2.62, 9.84], [3.44, 8.66, 6.92], [9.05, 7.68, 7.91], [5.36, 10.01, 7.86], [9.19, 8.74, 2.93], [7.15, 1.7, 8.08], [0.66, 3.78, 4.85], [9.23, 3.06, 2.24], [3.17, 3.45, 7.08], [9.65, 1.42, 6.74], [2.29, 10.64, 5.66], [1.18, 1.85, 7.8], [5.89, 2.35, 3.03], [9.63, 6.09, 1.48], [8.41, 8.61, 0.47], [2.59, 0.22, 2.24], [10.61, 9.85, 4.99], [1.52, 6.86, 8.6], [7.42, 5.94, 6.34], [1.4, 3.17, 1.95], [2.47, 1.31, 10.37], [2.83, 8.25, 4.21], [7.39, 6.06, 0.46], [0.1, 9.98, 7.96], [8.74, 3.88, 7.82], [8.11, 10.06, 6.88], [9.54, 5.69, 9.58], [5.77, 3.97, 7.18], [0.42, 4.85, 7.2], [4.04, 2.98, 1.5], [10.32, 0.47, 1.63], [4.96, 10.01, 4.73], [5.98, 4.63, 1.95], [4.29, 6.35, 7.59], [8.14, 5.49, 3.63], [3.43, 5.33, 2.62], [3.08, 9.01, 9.53], [3.79, 1.09, 8.11], [4.35, 5.68, 10.7]], "Sn": [[4.68, 8.2, 8.67], [10.27, 9.29, 1.22], [8.74, 0.44, 8.32], [6.67, 9.67, 0.58], [2.11, 6.94, 2.45], [4.79, 8.46, 3.3], [0.52, 0.45, 6.41], [8.12, 4.65, 1.86], [1.56, 10.15, 3.75], [8.94, 1.75, 0.82], [3.06, 10.13, 0.47], [9.29, 5.76, 7.44], [4.12, 10.66, 6.44], [1.06, 8.7, 9.11], [6.15, 0.65, 3.88], [2.96, 4.41, 0.7], [5.62, 0.79, 9.09], [7.09, 3.54, 8.95]], "Zn": [[10.46, 3.06, 7.47], [2.46, 5.2, 7.82], [5.9, 2.44, 0.96], [9.57, 6.78, 3.52], [0.6, 5.87, 10.0], [1.23, 1.45, 1.08], [6.57, 5.86, 4.52]]}}, "density": {"method": "The volume that VASP's r²SCAN+rVV10 gave after the learned potential's quench.", "known_error": "It was 4% from the measured density (root mean square) in 45 oxide glasses and dense films.", "g_per_cm3": 5.85}, "thermal_conductivity": {"method": "Calculated by the harmonic theory of Allen and Feldman, in r²SCAN+rVV10 without spin, by our plane-wave PAW DFT code. That relaxed the cell's atoms again at its volume, to 0.003 eV/Å, and found its force constants by perturbation theory, at 500 eV and Γ. They were interpolated to 4×4×4 wavevectors, with the long-ranged forces of the Born charges. A mode's diffusivity sums its couplings to the others by the heat flux, and we gave that sum's delta function a Gaussian's standard deviation of 1.1 meV, which is four spacings of the lower half of the modes. The modes have Bose–Einstein statistics, and the structure is frozen at every temperature. Anharmonicity, the long free paths of sound waves, any electrons' heat and a film's interfaces are left out.", "known_error": "It usually reads low, and it failed its check on films. For about 55 bulk oxide glasses at room temperature, it gave a median 0.8 of the measured value, and 0.65 to 1.1 for eight in ten. About a quarter of those were measured as diffusivities, which we multiplied by our own heat capacities. For 19 oxide and nitride films the median was 0.8 too, but that range was 0.5 to 1.6, and it predicted the changes between one laboratory's films no better than assuming none. In–Zn and In–Ga–Zn oxides read 0.45 to 0.75, and no oxide of Hf or Zr could be checked. Other temperatures are nearly unchecked, and the cold values can be much lower still, as Si₃N₄'s was at 100 K.", "at_300_k_w_per_m_k": 0.778, "along_x_y_and_z_at_300_k_w_per_m_k": [0.75, 0.822, 0.76], "by_temperature_w_per_m_k": {"100 K": 0.421, "150 K": 0.563, "200 K": 0.66, "250 K": 0.729, "300 K": 0.778, "400 K": 0.838, "500 K": 0.872, "600 K": 0.892}}, "dielectric_response": {"method": "Perturbation theory in r²SCAN+rVV10 by our DFT code, on a shifted 2×2×2 mesh, with the ions' part from the harmonic modes at Γ. One soft mode can dominate that part in a cell.", "known_error": "These weren't themselves checked against measurements. In 356 oxide cells both constants were a median 2% above those of a method in VASP, whose static constant erred by about 25% against measured oxides. That one was 1.6 to 1.8 times too high for five of nine films with much La or Zr, and only 0.4 to 0.6 of the four highest measured constants, those of Nb₂O₅, SrTa₂O₆, LaLuO₃ and a bismuth borate.", "electronic_dielectric_constant": 4.0, "static_dielectric_constant": 15.6, "mean_born_charges_e": {"Ge": 3.75, "O": -2.0, "Sn": 4.04, "Zn": 2.29}}, "run_times": ["r²SCAN+rVV10 relaxation, perturbation theory with a field and Allen–Feldman sums in our DFT code (101 atoms): 667 s on 16 vCPUs (AMD EPYC)."]}